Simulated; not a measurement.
{"formula": "RbMnF4", "space_group": "P2_1/c", "property": "infrared spectrum", "method": {"name": "r²SCAN+U (U = 1.7 eV on Mn), from the harmonic vibrations at Γ and the Born charges, with those charges from Berry phases, and with the electronic permittivity in HSE06", "program": "dft", "known_error": "In our tests of r²SCAN on 200 measured infrared and Raman lines of 41 crystals, half of the frequencies were within 1.6% and nine in ten within 7%, soft ones worst, but no intensity was compared with a measurement; none of those tests was on a magnet."}, "notes": ["In our tests HSE06's electronic permittivity was 5% below the measured one in MnO, and 7 to 25% below PBEsol+U's in four oxides.", "By symmetry, the optical modes are 15Ag + 15Bg, seen in Raman spectra alone; and 20Au + 19Bu, seen in infrared spectra alone.", "Only a few kinds of bond are examined in naming a mode's motion, so it may also stretch others.", "The lines are at their harmonic, transverse frequencies. Stability away from Γ wasn't calculated. Intensities are areas, averaged over directions and for a mole of the formula as it's written. A relative one has the largest as 100, and is null where symmetry forbids the line. Brackets give the direction of the field that is absorbed. Only the main shares of the kinetic energy are given.", "The remaining notes are on the crystal's structure and ground state.", "In our tests on five chlorides and bromides, the gap in r²SCAN with a U was up to 1.5 eV too narrow. We have tested no fluoride, whose gap may be several eV too narrow.", "r²SCAN+U can choose the wrong magnetic order, or give one to a crystal that really has none."], "caution": "The crystal's structure or ground state is in some doubt; see the notes after the results.", "structure": {"cell": {"a": 6.018, "b": 7.799, "c": 7.845, "beta": 90.85}, "sites": [["Rb", "4e", 0.4819, 0.2051, 0.247], ["Mn", "2a", 0, 0, 0], ["Mn", "2c", 0, 0, 0.5], ["F", "4e", 0.08, 0.515, 0.2329], ["F", "4e", 0.0997, 0.2305, 0.0014], ["F", "4e", 0.2857, 0.5533, 0.9473], ["F", "4e", 0.2848, 0.5668, 0.5461]], "relaxed_in": "r²SCAN+U (U = 1.7 eV on Mn)", "starting_structure": "a measured one from the Crystallography Open Database"}, "values": {"infrared_active_lines": 39, "strongest_line_cm-1": 626, "its_intensity_km_per_mol": 406, "total_intensity_km_per_mol": 1496, "highest_polar_longitudinal_frequency_cm-1": 703, "lines": [{"frequency_cm-1": 30, "symmetry": "Bg", "relative_intensity": null, "raman_active": true, "kinetic_energy": "F 81%, Rb 19%"}, {"frequency_cm-1": 48, "symmetry": "Au (∥ b)", "relative_intensity": 1, "raman_active": false, "kinetic_energy": "Rb 81%"}, {"frequency_cm-1": 49, "symmetry": "Ag", "relative_intensity": null, "raman_active": true, "kinetic_energy": "Rb 97%"}, {"frequency_cm-1": 65, "symmetry": "Ag", "relative_intensity": null, "raman_active": true, "kinetic_energy": "Rb 96%"}, {"frequency_cm-1": 71, "symmetry": "Bg", "relative_intensity": null, "raman_active": true, "kinetic_energy": "Rb 79%, F 21%"}, {"frequency_cm-1": 77, "symmetry": "Bu (⊥ b)", "relative_intensity": 4, "raman_active": false, "kinetic_energy": "Rb 81%"}, {"frequency_cm-1": 78, "symmetry": "Au (∥ b)", "relative_intensity": 0, "raman_active": false, "kinetic_energy": "F 42%, Mn 31%, Rb 27%"}, {"frequency_cm-1": 80, "symmetry": "Ag", "relative_intensity": null, "raman_active": true, "kinetic_energy": "Rb 89%"}, {"frequency_cm-1": 84, "symmetry": "Bu (⊥ b)", "relative_intensity": 3, "raman_active": false, "kinetic_energy": "F 38%, Mn 32%, Rb 30%"}, {"frequency_cm-1": 91, "symmetry": "Au (∥ b)", "relative_intensity": 0, "raman_active": false, "kinetic_energy": "Rb 66%, F 21%"}, {"frequency_cm-1": 95, "symmetry": "Bg", "relative_intensity": null, "raman_active": true, "kinetic_energy": "F 52%, Rb 48%"}, {"frequency_cm-1": 97, "symmetry": "Bu (⊥ b)", "relative_intensity": 3, "raman_active": false, "kinetic_energy": "Mn 36%, F 36%, Rb 28%"}, {"frequency_cm-1": 97, "symmetry": "Au (∥ b)", "relative_intensity": 2, "raman_active": false, "kinetic_energy": "Rb 54%, F 29%, Mn 17%"}, {"frequency_cm-1": 99, "symmetry": "Au (∥ b)", "relative_intensity": 1, "raman_active": false, "kinetic_energy": "F 49%, Mn 33%, Rb 19%"}, {"frequency_cm-1": 107, "symmetry": "Bg", "relative_intensity": null, "raman_active": true, "kinetic_energy": "Rb 91%"}, {"frequency_cm-1": 109, "symmetry": "Bu (⊥ b)", "relative_intensity": 7, "raman_active": false, "kinetic_energy": "Rb 67%, F 24%"}, {"frequency_cm-1": 110, "symmetry": "Au (∥ b)", "relative_intensity": 0, "raman_active": false, "kinetic_energy": "F 55%, Mn 43%"}, {"frequency_cm-1": 112, "symmetry": "Ag", "relative_intensity": null, "raman_active": true, "kinetic_energy": "F 100%"}, {"frequency_cm-1": 126, "symmetry": "Bg", "relative_intensity": null, "raman_active": true, "kinetic_energy": "F 54%, Rb 46%"}, {"frequency_cm-1": 129, "symmetry": "Bu (⊥ b)", "relative_intensity": 0, "raman_active": false, "kinetic_energy": "F 63%, Mn 34%"}, {"frequency_cm-1": 133, "symmetry": "Ag", "relative_intensity": null, "raman_active": true, "kinetic_energy": "F 91%"}, {"frequency_cm-1": 133, "symmetry": "Bg", "relative_intensity": null, "raman_active": true, "kinetic_energy": "F 85%"}, {"frequency_cm-1": 148, "symmetry": "Ag", "relative_intensity": null, "raman_active": true, "kinetic_energy": "F 100%"}, {"frequency_cm-1": 154, "symmetry": "Ag", "relative_intensity": null, "raman_active": true, "kinetic_energy": "F 97%"}, {"frequency_cm-1": 155, "symmetry": "Bu (⊥ b)", "relative_intensity": 0, "raman_active": false, "kinetic_energy": "F 77%, Mn 21%"}, {"frequency_cm-1": 160, "symmetry": "Au (∥ b)", "relative_intensity": 0, "raman_active": false, "kinetic_energy": "F 84%"}, {"frequency_cm-1": 168, "symmetry": "Bg", "relative_intensity": null, "raman_active": true, "kinetic_energy": "F 99%"}, {"frequency_cm-1": 168, "symmetry": "Au (∥ b)", "relative_intensity": 0, "raman_active": false, "kinetic_energy": "F 88%"}, {"frequency_cm-1": 171, "symmetry": "Ag", "relative_intensity": null, "raman_active": true, "kinetic_energy": "F 99%"}, {"frequency_cm-1": 176, "symmetry": "Bu (⊥ b)", "relative_intensity": 0, "raman_active": false, "kinetic_energy": "F 91%"}, {"frequency_cm-1": 179, "symmetry": "Bg", "relative_intensity": null, "raman_active": true, "kinetic_energy": "F 99%"}, {"frequency_cm-1": 181, "symmetry": "Bu (⊥ b)", "relative_intensity": 0, "raman_active": false, "kinetic_energy": "F 74%, Mn 24%"}, {"frequency_cm-1": 183, "symmetry": "Ag", "relative_intensity": null, "raman_active": true, "kinetic_energy": "F 96%"}, {"frequency_cm-1": 185, "symmetry": "Au (∥ b)", "relative_intensity": 4, "raman_active": false, "kinetic_energy": "F 59%, Mn 37%"}, {"frequency_cm-1": 194, "symmetry": "Au (∥ b)", "relative_intensity": 0, "raman_active": false, "kinetic_energy": "F 77%, Mn 22%"}, {"frequency_cm-1": 197, "symmetry": "Bu (⊥ b)", "relative_intensity": 2, "raman_active": false, "kinetic_energy": "F 66%, Mn 30%"}, {"frequency_cm-1": 224, "symmetry": "Bg", "relative_intensity": null, "raman_active": true, "kinetic_energy": "F 100%"}, {"frequency_cm-1": 235, "symmetry": "Bu (⊥ b)", "relative_intensity": 3, "raman_active": false, "kinetic_energy": "F 70%, Mn 30%"}, {"frequency_cm-1": 237, "symmetry": "Au (∥ b)", "relative_intensity": 26, "raman_active": false, "kinetic_energy": "F 57%, Mn 43%"}, {"frequency_cm-1": 244, "symmetry": "Au (∥ b)", "relative_intensity": 18, "raman_active": false, "kinetic_energy": "F 66%, Mn 34%"}, {"frequency_cm-1": 246, "symmetry": "Bu (⊥ b)", "relative_intensity": 41, "raman_active": false, "kinetic_energy": "F 53%, Mn 46%"}, {"frequency_cm-1": 255, "symmetry": "Bu (⊥ b)", "relative_intensity": 2, "raman_active": false, "kinetic_energy": "F 79%, Mn 21%"}, {"frequency_cm-1": 266, "symmetry": "Au (∥ b)", "relative_intensity": 0, "raman_active": false, "kinetic_energy": "F 80%, Mn 20%"}, {"frequency_cm-1": 271, "symmetry": "Au (∥ b)", "relative_intensity": 0, "raman_active": false, "kinetic_energy": "F 81%, Mn 19%"}, {"frequency_cm-1": 279, "symmetry": "Bu (⊥ b)", "relative_intensity": 0, "raman_active": false, "kinetic_energy": "F 77%, Mn 23%"}, {"frequency_cm-1": 286, "symmetry": "Bg", "relative_intensity": null, "raman_active": true, "kinetic_energy": "F 100%"}, {"frequency_cm-1": 286, "symmetry": "Ag", "relative_intensity": null, "raman_active": true, "kinetic_energy": "F 100%"}, {"frequency_cm-1": 292, "symmetry": "Bg", "relative_intensity": null, "raman_active": true, "kinetic_energy": "F 100%"}, {"frequency_cm-1": 292, "symmetry": "Ag", "relative_intensity": null, "raman_active": true, "kinetic_energy": "F 100%"}, {"frequency_cm-1": 313, "symmetry": "Au (∥ b)", "relative_intensity": 0, "raman_active": false, "kinetic_energy": "F 71%, Mn 29%"}, {"frequency_cm-1": 318, "symmetry": "Bu (⊥ b)", "relative_intensity": 4, "raman_active": false, "kinetic_energy": "F 70%, Mn 29%", "motion": "stretches Mn–F"}, {"frequency_cm-1": 324, "symmetry": "Bu (⊥ b)", "relative_intensity": 2, "raman_active": false, "kinetic_energy": "F 70%, Mn 29%", "motion": "stretches Mn–F"}, {"frequency_cm-1": 329, "symmetry": "Au (∥ b)", "relative_intensity": 0, "raman_active": false, "kinetic_energy": "F 66%, Mn 34%", "motion": "stretches Mn–F"}, {"frequency_cm-1": 357, "symmetry": "Ag", "relative_intensity": null, "raman_active": true, "kinetic_energy": "F 100%", "motion": "stretches Mn–F"}, {"frequency_cm-1": 423, "symmetry": "Bg", "relative_intensity": null, "raman_active": true, "kinetic_energy": "F 100%", "motion": "stretches Mn–F"}, {"frequency_cm-1": 439, "symmetry": "Bg", "relative_intensity": null, "raman_active": true, "kinetic_energy": "F 100%", "motion": "stretches Mn–F"}, {"frequency_cm-1": 454, "symmetry": "Ag", "relative_intensity": null, "raman_active": true, "kinetic_energy": "F 100%", "motion": "stretches Mn–F"}, {"frequency_cm-1": 515, "symmetry": "Au (∥ b)", "relative_intensity": 57, "raman_active": false, "kinetic_energy": "F 59%, Mn 41%", "motion": "stretches Mn–F"}, {"frequency_cm-1": 523, "symmetry": "Bu (⊥ b)", "relative_intensity": 10, "raman_active": false, "kinetic_energy": "F 56%, Mn 44%", "motion": "stretches Mn–F"}, {"frequency_cm-1": 530, "symmetry": "Bu (⊥ b)", "relative_intensity": 60, "raman_active": false, "kinetic_energy": "F 60%, Mn 40%", "motion": "stretches Mn–F"}, {"frequency_cm-1": 537, "symmetry": "Au (∥ b)", "relative_intensity": 0, "raman_active": false, "kinetic_energy": "F 58%, Mn 42%", "motion": "stretches Mn–F"}, {"frequency_cm-1": 544, "symmetry": "Bg", "relative_intensity": null, "raman_active": true, "kinetic_energy": "F 100%", "motion": "stretches Mn–F"}, {"frequency_cm-1": 546, "symmetry": "Bg", "relative_intensity": null, "raman_active": true, "kinetic_energy": "F 100%", "motion": "stretches Mn–F"}, {"frequency_cm-1": 550, "symmetry": "Ag", "relative_intensity": null, "raman_active": true, "kinetic_energy": "F 100%", "motion": "stretches Mn–F"}, {"frequency_cm-1": 551, "symmetry": "Ag", "relative_intensity": null, "raman_active": true, "kinetic_energy": "F 100%", "motion": "stretches Mn–F"}, {"frequency_cm-1": 603, "symmetry": "Bu (⊥ b)", "relative_intensity": 6, "raman_active": false, "kinetic_energy": "F 56%, Mn 44%", "motion": "stretches Mn–F"}, {"frequency_cm-1": 614, "symmetry": "Au (∥ b)", "relative_intensity": 0, "raman_active": false, "kinetic_energy": "F 56%, Mn 44%", "motion": "stretches Mn–F"}, {"frequency_cm-1": 617, "symmetry": "Au (∥ b)", "relative_intensity": 7, "raman_active": false, "kinetic_energy": "F 56%, Mn 44%", "motion": "stretches Mn–F"}, {"frequency_cm-1": 626, "symmetry": "Bu (⊥ b)", "relative_intensity": 100, "raman_active": false, "kinetic_energy": "F 55%, Mn 45%", "motion": "stretches Mn–F"}]}, "ground_state": {"method": "r²SCAN+U", "program": "dft", "energy_above_hull_meV_per_atom": 0, "magnetic_order": "ferromagnetic", "kind_of_order_is_decided_in_this_method": false}, "notes_on_the_results": {"notes": ["The Born charges, as means over directions and each element's atoms, are 1.29 for Rb, 3.07 for Mn and −1.09 for F. A line's dipole needn't follow from the mean Born charges, since their principal values run from −2.08 to −0.62 for F.", "The remaining notes are on the crystal's structure and ground state.", "The magnetic order is undecided, since the lowest states are too close to rank with confidence."]}, "run_times": {"this_property": ["r²SCAN+U finite-difference Γ-point phonons with their ground state (24 atoms, 48 k-points, spin-polarised): 7.9 min on 16 vCPUs (AMD EPYC).", "r²SCAN+U single point with Berry-phase polarisation, 37 runs (24 atoms, 80 k-points, spin-polarised): 17 to 44 s each on 16 vCPUs (AMD EPYC), summing to 22 min.", "HSE06 single point (24 atoms, 16 k-points, spin-polarised): 3.5 min on 16 vCPUs (AMD EPYC).", "HSE06 DFPT permittivity and Born charges with their ground state (24 atoms, 16 k-points, further k-points of its own for the field's response, spin-polarised): 6.3 min on 32 vCPUs (AMD EPYC).", "Together these used 12 vCPU-hours."]}}